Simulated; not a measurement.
{"formula": "CoRh4Ir5", "space_group": "P4/mmm", "property": "altermagnetism and spin splitting", "method": {"name": "r²SCAN", "program": "dft", "known_error": "Its classing of a given order agreed with a second analysis for all 137 antiferromagnets in our tests, so it is as sure as the calculated order and structure."}, "notes": ["The values leave out spin–orbit coupling.", "The remaining notes are on the crystal's structure and ground state.", "r²SCAN puts the magnetic metals Cr, Fe and Co too low in energy beside many of their compounds, so one that has been made can seem unstable, most of all where that element is among its competing phases.", "r²SCAN can give a metal moments that are too large, or that the real one lacks, and can choose the wrong order."], "structure": {"cell": {"a": 2.694, "c": 18.861}, "sites": [["Co", "1a", 0, 0, 0], ["Rh", "2g", 0, 0, 0.1953], ["Rh", "2g", 0, 0, 0.3983], ["Ir", "1d", 0.5, 0.5, 0.5], ["Ir", "2h", 0.5, 0.5, 0.0929], ["Ir", "2h", 0.5, 0.5, 0.2963]], "relaxed_in": "r²SCAN", "starting_structure": "a calculated one from the Alexandria database"}, "values": {"is_altermagnet": false, "largest_spin_moment_within_a_sphere_μB": 1.95}, "ground_state": {"method": "r²SCAN", "program": "dft", "energy_above_hull_meV_per_atom": 30, "magnetic_order": "antiferromagnetic"}, "notes_on_the_results": {"notes": ["In the calculated order, spins are parallel out to 18.07 Å, and opposed in 1/3 of the Co–Co pairs at 18.86 Å and in 2/5 at 19.05 Å. The real crystal's pattern can be another.", "It isn't an altermagnet, since a translation takes one spin's atoms to the other's, which makes the two spins' bands the same at every k-point. None of the orders that were searched is one."]}}